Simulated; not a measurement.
{"formula": "LaScRuO6", "space_group": "P312", "property": "plasma frequency and Fermi velocity", "method": {"name": "r²SCAN", "program": "The DFT code and BoltzTraP2 26.3.1", "known_error": "In our tests on 28 metals, its plasma frequencies missed the measured ones by 13% in the median and were mostly too high, most of all in the magnets Fe and FeSn, at 1.7 and 2.6 times the measured."}, "notes": ["BoltzTraP2 interpolated the bands from 586 irreducible k-points. The sums over the Fermi surface are at 300 K, without spin–orbit coupling. The plasma frequency is Drude's, unscreened. All electrons are taken to have one mean free path λ, which isn't calculated. Correlations that make electrons heavier are left out.", "These are the figures of the magnetic order that is given, and can change much with that order.", "The remaining notes are on the crystal's structure and ground state.", "Without a U, r²SCAN can turn an insulating oxide or halide with moments into a metal.", "r²SCAN can give a metal moments that are too large, or that the real one lacks, and can choose the wrong order."], "caution": "The crystal's structure or ground state is in some doubt; see the notes after the results.", "structure": {"cell": {"a": 5.275, "c": 5.131}, "sites": [["La", "1a", 0, 0, 0], ["Sc", "1d", "1/3", "2/3", 0.5], ["Ru", "1f", "2/3", "1/3", 0.5], ["O", "6l", 0.3784, 0.0246, 0.7118]], "relaxed_in": "r²SCAN", "starting_structure": "a calculated one from the Alexandria database"}, "values": {"plasma_frequency_eV": 0.97, "rms_fermi_velocity_1e5_m_per_s": 1.1, "resistivity_times_mean_free_path_1e-16_ohm_m2": 62.2, "lowest_plasma_frequency_eV": 0.73, "highest_plasma_frequency_eV": 1.33, "resistivity_times_mean_free_path_along_best_axis_1e-16_ohm_m2": 34.1, "resistivity_times_mean_free_path_along_worst_axis_1e-16_ohm_m2": 105, "spin_polarisation_of_current_percent": 100}, "ground_state": {"method": "r²SCAN", "program": "dft", "energy_above_hull_meV_per_atom": 78, "magnetic_order": "ferromagnetic"}, "notes_on_the_results": {"notes": ["The plasma frequency is 0.73 eV in the ab plane and 1.33 along c, with a root mean square of 0.97.", "The resistivity times λ is 105 × 10⁻¹⁶ Ω m² in the ab plane and 34.1 along c, with a harmonic mean of 62.2.", "The mean plasma frequency is 0.97 eV for the majority spin and 0.00 eV for the minority spin, which add in squares. In these sums the two spins have 0.41 and 0.00 states per eV and atom. With one relaxation time, the current's spin polarisation is 100%, in favour of the majority spin.", "The remaining notes are on the crystal's structure and ground state.", "The Ru ions lie on a symmetry axis and, by a rough count from the net moment, may have their d level partly filled. Uniform strains that split it led to no clearly lower state, but no run started from a Jahn–Teller distortion that alternates from ion to ion. So r²SCAN could have missed a gap that needs such a distortion, or an order of the orbitals or charges.", "The ground state leaves out spin–orbit coupling, which is strong on Ru, and can change or remove the moments, and with them the order and any gap."]}, "run_times": {"this_property": ["r²SCAN single point with band energies, 5 runs (9 atoms, 1,440 k-points, spin-polarised): from 32 s (bands at 231 k-points) to 53 s (bands at 320 k-points) on 16 vCPUs (AMD EPYC), summing to 3.3 min.", "BoltzTraP2, band interpolation and Boltzmann transport, 3 runs (9 atoms, 3 bands): from 4 s (88 irreducible k-points) to 5 s (586 irreducible k-points) on 4 vCPUs (AMD EPYC), summing to 13 s.", "Together these used 54 vCPU-minutes."]}}